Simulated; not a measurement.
{"formula": "La3Mn2Si2N3", "space_group": "I4/mmm", "property": "band gap", "method": {"name": "HSE06, without phonons or spin–orbit coupling", "program": "dft", "known_error": "In our tests HSE06 left no gap in two magnets that are measured to have one of about 1 eV or more."}, "notes": ["The calculation keeps the crystal's symmetry, so it could miss a gap that needs orbitals or charges to order, or atoms to pair.", "The remaining notes are on the crystal's structure and ground state.", "r²SCAN can give a metal moments that are too large, or that the real one lacks, and can choose the wrong order."], "caution": "The crystal's structure or ground state is in some doubt; see the notes after the results.", "values": {"band_gap_eV": 0.0}, "structure": {"cell": {"a": 3.826, "c": 22.809}, "sites": [["La", "2a", 0, 0, 0], ["La", "4e", 0, 0, 0.3844], ["Mn", "4d", 0, 0.5, 0.25], ["Si", "4e", 0, 0, 0.1857], ["N", "2b", 0, 0, 0.5], ["N", "4e", 0, 0, 0.1084]], "relaxed_in": "r²SCAN", "starting_structure": "a guess, made by putting other elements into another crystal's structure, and relaxing or resizing it with learned potentials"}, "ground_state": {"method": "r²SCAN", "program": "dft", "energy_above_hull_meV_per_atom": 18, "band_gap_eV": 0.0, "magnetic_order": "antiferromagnetic"}, "notes_on_the_results": {"notes": ["The valence and conduction bands overlap, by at least 0.36 eV.", "The remaining notes are on the crystal's structure and ground state.", "In its magnetic order, a distortion strains the crystal by up to 1.4% and shifts atoms by up to 0.09 Å, which is averaged out in the structure that is given.", "The ground state's bands, in r²SCAN, touch or overlap only slightly, and that functional can close a real gap."]}, "run_times": {"this_property": ["HSE06 single point with band energies (20 atoms, 64 k-points, bands at 11 k-points, spin-polarised): 32 min on 16 vCPUs (AMD EPYC).", "PBEsol+U single point, 2 runs (20 atoms, 10 k-points, spin-polarised): 13 to 15 s each on 4 vCPUs (AMD EPYC).", "PBEsol+U search for the lowest filling of the orbitals (20 atoms, 10 k-points, spin-polarised, light settings): 62 s on 4 vCPUs (AMD EPYC).", "HSE06 single point (20 atoms, 64 k-points, spin-polarised): 27 min on 16 vCPUs (AMD EPYC).", "Together these used 16 vCPU-hours."]}}